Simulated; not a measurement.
{"formula": "Ba2InAlO5", "space_group": "P6_3/mmc", "property": "shifts of the vibrations at Γ with pressure", "method": {"name": "harmonic modes at Γ, from force constants by perturbation theory in r²SCAN, in cells with 2% less and more volume, with the shape and atoms relaxed", "program": "The DFT code, with our own scripts for the modes and their slopes", "known_error": "In our tests on 14 insulators without moments, half of 62 measured slopes, all under 10 cm⁻¹ per GPa, were met within 0.4, and nine in ten within 1.1."}, "notes": ["A Grüneisen parameter is −d ln ν/d ln V, and a slope is that times the frequency over the bulk modulus, both at zero pressure and 0 K.", "A line whose frequency is imaginary or zero is given no shift.", "Under 50 cm⁻¹ neither a Grüneisen parameter nor a slope counts as a value, since a small error in the forces can change them much.", "In our tests, two codes' Grüneisen parameters differed by up to 0.15 for lines above 170 cm⁻¹, and mostly by up to 0.4 for those from 90 to 150, and none under 90 was compared. For a line near 90 cm⁻¹ that pressure softens fast, they were −5.9 and −4.4.", "Polar modes are taken at their transverse frequencies.", "A negative frequency is an imaginary one.", "The remaining notes are on the crystal's structure and ground state.", "A real form can lie above another if it is made at high pressure or temperature. DFT can also misrank two forms, as r²SCAN puts rutile above anatase, and hcp Co above bcc.", "The gap of an oxide of Zn, Cd, In or tetravalent Sn in r²SCAN is often half the real one."], "caution": "Some of these results are doubtful; see the notes after them.", "values": {"highest_mode_slope_cm-1_per_GPa": null, "highest_mode_gruneisen_parameter": null, "least_gruneisen_parameter_of_modes_from_50_cm-1": null, "modes": [{"frequency_cm-1": -96, "symmetry": "E1u", "allowed_in": "infrared", "gruneisen_parameter": null, "slope_cm-1_per_GPa": null, "kinetic_energy_and_motion": "O 89%; bends Al₂O₇ groups"}, {"frequency_cm-1": -65, "symmetry": "B1u", "allowed_in": "neither Raman nor infrared", "gruneisen_parameter": null, "slope_cm-1_per_GPa": null, "kinetic_energy_and_motion": "O 100%"}, {"frequency_cm-1": -64, "symmetry": "A1u", "allowed_in": "neither Raman nor infrared", "gruneisen_parameter": null, "slope_cm-1_per_GPa": null, "kinetic_energy_and_motion": "O 100%"}, {"frequency_cm-1": -58, "symmetry": "E2g", "allowed_in": "Raman", "gruneisen_parameter": null, "slope_cm-1_per_GPa": null, "kinetic_energy_and_motion": "O 68%, Ba 31%; bends Al₂O₇ groups"}, {"frequency_cm-1": 31, "symmetry": "E2u", "allowed_in": "neither Raman nor infrared", "gruneisen_parameter": null, "slope_cm-1_per_GPa": null, "kinetic_energy_and_motion": "Ba 44%, In 26%, O 24%"}, {"frequency_cm-1": 64, "symmetry": "E2u", "allowed_in": "neither Raman nor infrared", "gruneisen_parameter": null, "slope_cm-1_per_GPa": null, "kinetic_energy_and_motion": "O 55%, Ba 39%"}, {"frequency_cm-1": 70, "symmetry": "E2g", "allowed_in": "Raman", "gruneisen_parameter": null, "slope_cm-1_per_GPa": null, "kinetic_energy_and_motion": "Ba 60%, O 25%"}, {"frequency_cm-1": 73, "symmetry": "E1g", "allowed_in": "Raman", "gruneisen_parameter": null, "slope_cm-1_per_GPa": null, "kinetic_energy_and_motion": "Ba 46%, O 32%"}, {"frequency_cm-1": 76, "symmetry": "A2g", "allowed_in": "neither Raman nor infrared", "gruneisen_parameter": null, "slope_cm-1_per_GPa": null, "kinetic_energy_and_motion": "O 100%; turns Al₂O₇ groups"}, {"frequency_cm-1": 76, "symmetry": "E1u", "allowed_in": "infrared", "gruneisen_parameter": null, "slope_cm-1_per_GPa": null, "kinetic_energy_and_motion": "Ba 87%"}, {"frequency_cm-1": 78, "symmetry": "B2g", "allowed_in": "neither Raman nor infrared", "gruneisen_parameter": null, "slope_cm-1_per_GPa": null, "kinetic_energy_and_motion": "O 100%; bends Al₂O₇ groups"}, {"frequency_cm-1": 82, "symmetry": "B2u", "allowed_in": "neither Raman nor infrared", "gruneisen_parameter": null, "slope_cm-1_per_GPa": null, "kinetic_energy_and_motion": "Ba 75%, In 15%"}, {"frequency_cm-1": 88, "symmetry": "E1u", "allowed_in": "infrared", "gruneisen_parameter": null, "slope_cm-1_per_GPa": null, "kinetic_energy_and_motion": "Ba 77%"}, {"frequency_cm-1": 89, "symmetry": "E2g", "allowed_in": "Raman", "gruneisen_parameter": null, "slope_cm-1_per_GPa": null, "kinetic_energy_and_motion": "Ba 72%, O 22%"}, {"frequency_cm-1": 95, "symmetry": "A2u", "allowed_in": "infrared", "gruneisen_parameter": null, "slope_cm-1_per_GPa": null, "kinetic_energy_and_motion": "Ba 87%"}, {"frequency_cm-1": 97, "symmetry": "E2u", "allowed_in": "neither Raman nor infrared", "gruneisen_parameter": null, "slope_cm-1_per_GPa": null, "kinetic_energy_and_motion": "Ba 81%, O 18%"}, {"frequency_cm-1": 99, "symmetry": "A2u", "allowed_in": "infrared", "gruneisen_parameter": null, "slope_cm-1_per_GPa": null, "kinetic_energy_and_motion": "Ba 94%"}, {"frequency_cm-1": 105, "symmetry": "B1g", "allowed_in": "neither Raman nor infrared", "gruneisen_parameter": null, "slope_cm-1_per_GPa": null, "kinetic_energy_and_motion": "Ba 84%"}, {"frequency_cm-1": 105, "symmetry": "B2u", "allowed_in": "neither Raman nor infrared", "gruneisen_parameter": null, "slope_cm-1_per_GPa": null, "kinetic_energy_and_motion": "Ba 96%"}, {"frequency_cm-1": 106, "symmetry": "E1g", "allowed_in": "Raman", "gruneisen_parameter": null, "slope_cm-1_per_GPa": null, "kinetic_energy_and_motion": "Ba 48%, O 46%"}, {"frequency_cm-1": 111, "symmetry": "E1u", "allowed_in": "infrared", "gruneisen_parameter": null, "slope_cm-1_per_GPa": null, "kinetic_energy_and_motion": "Ba 60%, O 26%"}, {"frequency_cm-1": 115, "symmetry": "B1g", "allowed_in": "neither Raman nor infrared", "gruneisen_parameter": null, "slope_cm-1_per_GPa": null, "kinetic_energy_and_motion": "Ba 94%"}, {"frequency_cm-1": 116, "symmetry": "B1u", "allowed_in": "neither Raman nor infrared", "gruneisen_parameter": null, "slope_cm-1_per_GPa": null, "kinetic_energy_and_motion": "O 100%"}, {"frequency_cm-1": 116, "symmetry": "A1u", "allowed_in": "neither Raman nor infrared", "gruneisen_parameter": null, "slope_cm-1_per_GPa": null, "kinetic_energy_and_motion": "O 100%; bends Al₂O₇ groups"}, {"frequency_cm-1": 117, "symmetry": "A1g", "allowed_in": "Raman", "gruneisen_parameter": null, "slope_cm-1_per_GPa": null, "kinetic_energy_and_motion": "Ba 92%"}, {"frequency_cm-1": 122, "symmetry": "E2g", "allowed_in": "Raman", "gruneisen_parameter": null, "slope_cm-1_per_GPa": null, "kinetic_energy_and_motion": "O 51%, Ba 31%; shifts Al₂O₇ groups"}, {"frequency_cm-1": 133, "symmetry": "E2u", "allowed_in": "neither Raman nor infrared", "gruneisen_parameter": null, "slope_cm-1_per_GPa": null, "kinetic_energy_and_motion": "In 36%, O 33%, Ba 32%"}, {"frequency_cm-1": 136, "symmetry": "A2u", "allowed_in": "infrared", "gruneisen_parameter": null, "slope_cm-1_per_GPa": null, "kinetic_energy_and_motion": "Ba 55%, In 28%"}, {"frequency_cm-1": 156, "symmetry": "E1u", "allowed_in": "infrared", "gruneisen_parameter": null, "slope_cm-1_per_GPa": null, "kinetic_energy_and_motion": "O 63%, In 25%"}, {"frequency_cm-1": 157, "symmetry": "B2u", "allowed_in": "neither Raman nor infrared", "gruneisen_parameter": null, "slope_cm-1_per_GPa": null, "kinetic_energy_and_motion": "In 69%, Ba 25%"}, {"frequency_cm-1": 187, "symmetry": "B1g", "allowed_in": "neither Raman nor infrared", "gruneisen_parameter": null, "slope_cm-1_per_GPa": null, "kinetic_energy_and_motion": "In 48%, O 19%, Ba 16%"}, {"frequency_cm-1": 207, "symmetry": "E1g", "allowed_in": "Raman", "gruneisen_parameter": null, "slope_cm-1_per_GPa": null, "kinetic_energy_and_motion": "In 75%, O 19%"}, {"frequency_cm-1": 207, "symmetry": "A1g", "allowed_in": "Raman", "gruneisen_parameter": null, "slope_cm-1_per_GPa": null, "kinetic_energy_and_motion": "In 82%"}, {"frequency_cm-1": 215, "symmetry": "E2g", "allowed_in": "Raman", "gruneisen_parameter": null, "slope_cm-1_per_GPa": null, "kinetic_energy_and_motion": "In 77%, O 18%"}, {"frequency_cm-1": 221, "symmetry": "E2u", "allowed_in": "neither Raman nor infrared", "gruneisen_parameter": null, "slope_cm-1_per_GPa": null, "kinetic_energy_and_motion": "O 68%, In 30%"}, {"frequency_cm-1": 222, "symmetry": "E1u", "allowed_in": "infrared", "gruneisen_parameter": null, "slope_cm-1_per_GPa": null, "kinetic_energy_and_motion": "O 67%, In 30%"}, {"frequency_cm-1": 234, "symmetry": "A2u", "allowed_in": "infrared", "gruneisen_parameter": null, "slope_cm-1_per_GPa": null, "kinetic_energy_and_motion": "O 42%, In 38%, Al 16%; shifts Al₂O₇ groups"}, {"frequency_cm-1": 267, "symmetry": "E2u", "allowed_in": "neither Raman nor infrared", "gruneisen_parameter": null, "slope_cm-1_per_GPa": null, "kinetic_energy_and_motion": "O 96%"}, {"frequency_cm-1": 271, "symmetry": "E1u", "allowed_in": "infrared", "gruneisen_parameter": null, "slope_cm-1_per_GPa": null, "kinetic_energy_and_motion": "O 98%"}, {"frequency_cm-1": 284, "symmetry": "E1g", "allowed_in": "Raman", "gruneisen_parameter": null, "slope_cm-1_per_GPa": null, "kinetic_energy_and_motion": "O 89%; bends Al₂O₇ groups"}, {"frequency_cm-1": 284, "symmetry": "B1g", "allowed_in": "neither Raman nor infrared", "gruneisen_parameter": null, "slope_cm-1_per_GPa": null, "kinetic_energy_and_motion": "Al 36%, In 36%, O 23%"}, {"frequency_cm-1": 295, "symmetry": "E2g", "allowed_in": "Raman", "gruneisen_parameter": null, "slope_cm-1_per_GPa": null, "kinetic_energy_and_motion": "O 96%; bends Al₂O₇ groups"}, {"frequency_cm-1": 302, "symmetry": "E2u", "allowed_in": "neither Raman nor infrared", "gruneisen_parameter": null, "slope_cm-1_per_GPa": null, "kinetic_energy_and_motion": "O 96%"}, {"frequency_cm-1": 309, "symmetry": "E1u", "allowed_in": "infrared", "gruneisen_parameter": null, "slope_cm-1_per_GPa": null, "kinetic_energy_and_motion": "O 99%"}, {"frequency_cm-1": 361, "symmetry": "B2u", "allowed_in": "neither Raman nor infrared", "gruneisen_parameter": null, "slope_cm-1_per_GPa": null, "kinetic_energy_and_motion": "O 89%; bends Al₂O₇ groups"}, {"frequency_cm-1": 369, "symmetry": "A2u", "allowed_in": "infrared", "gruneisen_parameter": null, "slope_cm-1_per_GPa": null, "kinetic_energy_and_motion": "O 59%, Al 39%; bends Al₂O₇ groups"}, {"frequency_cm-1": 376, "symmetry": "A1g", "allowed_in": "Raman", "gruneisen_parameter": null, "slope_cm-1_per_GPa": null, "kinetic_energy_and_motion": "O 80%; bends Al₂O₇ groups"}, {"frequency_cm-1": 399, "symmetry": "E2u", "allowed_in": "neither Raman nor infrared", "gruneisen_parameter": null, "slope_cm-1_per_GPa": null, "kinetic_energy_and_motion": "O 53%, Al 46%; bends Al₂O₇ groups"}, {"frequency_cm-1": 403, "symmetry": "E1g", "allowed_in": "Raman", "gruneisen_parameter": null, "slope_cm-1_per_GPa": null, "kinetic_energy_and_motion": "Al 49%, O 48%; bends Al₂O₇ groups"}, {"frequency_cm-1": 422, "symmetry": "E1u", "allowed_in": "infrared", "gruneisen_parameter": null, "slope_cm-1_per_GPa": null, "kinetic_energy_and_motion": "O 59%, Al 39%; bends Al₂O₇ groups"}, {"frequency_cm-1": 424, "symmetry": "A2u", "allowed_in": "infrared", "gruneisen_parameter": null, "slope_cm-1_per_GPa": null, "kinetic_energy_and_motion": "O 90%"}, {"frequency_cm-1": 426, "symmetry": "E2g", "allowed_in": "Raman", "gruneisen_parameter": null, "slope_cm-1_per_GPa": null, "kinetic_energy_and_motion": "O 55%, Al 43%; bends Al₂O₇ groups"}, {"frequency_cm-1": 436, "symmetry": "B1g", "allowed_in": "neither Raman nor infrared", "gruneisen_parameter": null, "slope_cm-1_per_GPa": null, "kinetic_energy_and_motion": "O 80%, Al 18%; bends Al₂O₇ groups"}, {"frequency_cm-1": 449, "symmetry": "B2u", "allowed_in": "neither Raman nor infrared", "gruneisen_parameter": null, "slope_cm-1_per_GPa": null, "kinetic_energy_and_motion": "O 91%"}, {"frequency_cm-1": 500, "symmetry": "E2u", "allowed_in": "neither Raman nor infrared", "gruneisen_parameter": null, "slope_cm-1_per_GPa": null, "kinetic_energy_and_motion": "O 93%; stretches In–O"}, {"frequency_cm-1": 501, "symmetry": "E1u", "allowed_in": "infrared", "gruneisen_parameter": null, "slope_cm-1_per_GPa": null, "kinetic_energy_and_motion": "O 93%; stretches In–O"}, {"frequency_cm-1": 567, "symmetry": "B2u", "allowed_in": "neither Raman nor infrared", "gruneisen_parameter": null, "slope_cm-1_per_GPa": null, "kinetic_energy_and_motion": "Al 68%, O 31%; stretches Al–O symmetrically"}, {"frequency_cm-1": 572, "symmetry": "A1g", "allowed_in": "Raman", "gruneisen_parameter": null, "slope_cm-1_per_GPa": null, "kinetic_energy_and_motion": "Al 70%, O 30%; stretches Al–O symmetrically"}, {"frequency_cm-1": 648, "symmetry": "A2u", "allowed_in": "infrared", "gruneisen_parameter": null, "slope_cm-1_per_GPa": null, "kinetic_energy_and_motion": "O 96%; stretches In–O"}, {"frequency_cm-1": 667, "symmetry": "B2u", "allowed_in": "neither Raman nor infrared", "gruneisen_parameter": null, "slope_cm-1_per_GPa": null, "kinetic_energy_and_motion": "O 94%; stretches In–O"}, {"frequency_cm-1": 744, "symmetry": "E2u", "allowed_in": "neither Raman nor infrared", "gruneisen_parameter": null, "slope_cm-1_per_GPa": null, "kinetic_energy_and_motion": "O 65%, Al 35%; stretches Al–O antisymmetrically"}, {"frequency_cm-1": 745, "symmetry": "E1u", "allowed_in": "infrared", "gruneisen_parameter": null, "slope_cm-1_per_GPa": null, "kinetic_energy_and_motion": "O 65%, Al 35%; stretches Al–O antisymmetrically"}, {"frequency_cm-1": 745, "symmetry": "E1g", "allowed_in": "Raman", "gruneisen_parameter": null, "slope_cm-1_per_GPa": null, "kinetic_energy_and_motion": "O 64%, Al 36%; stretches Al–O antisymmetrically"}, {"frequency_cm-1": 745, "symmetry": "E2g", "allowed_in": "Raman", "gruneisen_parameter": null, "slope_cm-1_per_GPa": null, "kinetic_energy_and_motion": "O 65%, Al 35%; stretches Al–O antisymmetrically"}, {"frequency_cm-1": 774, "symmetry": "A2u", "allowed_in": "infrared", "gruneisen_parameter": null, "slope_cm-1_per_GPa": null, "kinetic_energy_and_motion": "O 94%; stretches Al–O symmetrically"}, {"frequency_cm-1": 788, "symmetry": "B1g", "allowed_in": "neither Raman nor infrared", "gruneisen_parameter": null, "slope_cm-1_per_GPa": null, "kinetic_energy_and_motion": "O 94%; stretches Al–O symmetrically"}, {"frequency_cm-1": 816, "symmetry": "B2u", "allowed_in": "neither Raman nor infrared", "gruneisen_parameter": null, "slope_cm-1_per_GPa": null, "kinetic_energy_and_motion": "O 79%, Al 21%; stretches Al–O symmetrically"}, {"frequency_cm-1": 817, "symmetry": "A1g", "allowed_in": "Raman", "gruneisen_parameter": null, "slope_cm-1_per_GPa": null, "kinetic_energy_and_motion": "O 79%, Al 20%; stretches Al–O symmetrically"}, {"frequency_cm-1": 1008, "symmetry": "A2u", "allowed_in": "infrared", "gruneisen_parameter": null, "slope_cm-1_per_GPa": null, "kinetic_energy_and_motion": "O 80%, Al 20%; stretches Al–O antisymmetrically"}, {"frequency_cm-1": 1034, "symmetry": "B1g", "allowed_in": "neither Raman nor infrared", "gruneisen_parameter": null, "slope_cm-1_per_GPa": null, "kinetic_energy_and_motion": "O 77%, Al 22%; stretches Al–O antisymmetrically"}], "bulk_modulus_GPa": 108, "percent_change_of_axes_for_1_percent_of_volume": {"a": 0.35, "c": 0.29}}, "structure": {"cell": {"a": 5.86, "c": 19.765}, "sites": [["Ba", "2a", 0, 0, 0], ["Ba", "2c", "1/3", "2/3", 0.25], ["Ba", "4f", "1/3", "2/3", 0.6057], ["In", "4f", "1/3", "2/3", 0.0667], ["Al", "4e", 0, 0, 0.1631], ["O", "2b", 0, 0, 0.25], ["O", "6g", 0.5, 0, 0], ["O", "12k", 0.1633, 0.3266, 0.1338]], "relaxed_in": "r²SCAN", "starting_structure": "a measured one from the Crystallography Open Database"}, "ground_state": {"method": "r²SCAN", "program": "dft", "energy_above_hull_meV_per_atom": 18, "magnetic_order": "none"}, "notes_on_the_results": {"notes": ["An imaginary frequency means that in r²SCAN the crystal would distort along that vibration. Moving the atoms along the vibration at 96i cm⁻¹ would lower the space group to Ama2 or Amm2, or further, depending on how its components are combined.", "No shift counts as a value, since the structure is unstable as calculated.", "Its harmonic spectrum, by frozen waves, has a mode of 96i cm⁻¹ at Γ, so the crystal may distort at 0 K, and all of this is for the undistorted structure.", "The remaining notes are on the crystal's structure and ground state.", "The crystal lies 18 meV per atom above another structure of this formula, one built by analogy with a form of Ba₂InGaO₅, in space group Imma."]}, "run_times": {"this_property": ["r²SCAN relaxation in a fixed cell, 5 runs (36 atoms, 98 k-points): from 17 s (1 step) to 44 s (5 steps) on 16 vCPUs (AMD EPYC), summing to 2.4 min.", "r²SCAN DFPT Γ-point phonons with their ground state, 3 runs (36 atoms, 50 k-points): 2.0 to 2.3 min each on 16 vCPUs (AMD EPYC), summing to 6.5 min.", "Together these used 2.3 vCPU-hours."]}}